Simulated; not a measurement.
{"formula": "EuAg2GeSe4", "space_group": "I222", "property": "magnetic ordering temperature, exchange couplings and magnons", "method": {"name": "r²SCAN+U (U = 5.4 eV on Eu) linear response, with a classical Monte Carlo", "program": "The DFT code and UppASD 6.0.2", "known_error": "It gave 0.5 to 2.9 times the measured one, and came within a quarter for none."}, "notes": ["The spins are turned slightly, with all the electrons free to relax, and the energy is mapped on E = −Σ J e·e over pairs of unit vectors, so a positive J favours parallel spins.", "The magnons are from linear spin-wave theory without anisotropy.", "The Curie–Weiss temperature is much rougher than an ordering temperature, and can have the wrong sign where couplings compete.", "A coupling's neighbours are the number of such pairs that an atom of its first site has, on average.", "With the same couplings, quantum spins S would have mean-field and Curie–Weiss temperatures (S + 1)/S times as large as these classical ones.", "The model leaves out the spins' dipolar energy, which matters where they order at a few kelvin.", "With a U the couplings and magnons may still be too strong. Classical spins order too low, which can hide that in the temperature.", "The remaining notes are on the crystal's structure and ground state.", "r²SCAN can make the volume of a compound of divalent Eu 5% too small.", "r²SCAN puts europium's filled 4f states too high, so the real gap may be much wider than r²SCAN's.", "r²SCAN+rVV10 can choose the wrong magnetic order, or give one to a crystal that really has none."], "caution": "Some of these results are doubtful; see the notes after them.", "structure": {"cell": {"a": 7.131, "b": 7.131, "c": 7.742}, "sites": [["Ag", "4i", 0, 0, 0.3098], ["Eu", "2b", 0.5, 0, 0], ["Ge", "2d", 0, 0.5, 0], ["Se", "8k", 0.1927, 0.3048, 0.8288]], "relaxed_in": "r²SCAN+rVV10", "starting_structure": "a calculated one from the Alexandria database"}, "values": {"neel_temperature_K": 6.6, "mean_field_temperature_K": 8.7, "curie_weiss_temperature_K": -8.9, "model_keeps_the_order": true, "magnon_bandwidth_meV": 0.66, "fastest_magnon_speed_km_per_s": 0.39, "mean_spins_with_what_they_induce_μB": {"Eu": 7.01}, "chief_couplings": [{"pair": "Eu–Eu", "distance_Å": 6.36, "neighbours": 8, "spins": "opposed", "J_meV": -0.29}]}, "ground_state": {"method": "r²SCAN+rVV10", "program": "dft", "energy_above_hull_meV_per_atom": 6, "magnetic_order": "antiferromagnetic"}, "notes_on_the_results": {"notes": ["Europium's couplings are weak, so they can be sensitive to the PAW data, to the U, and to the orbitals on which that acts, which here are orthogonalised pseudo-atomic ones.", "In this calculation it is an insulator, with a gap of 0.15 eV. That is judged on a k-mesh, between whose points so narrow a gap may close.", "All of one atom's couplings add up to: Eu +2.25 meV. In such a sum each counts as positive where it favours this order. The model fades them out between 7 and 14 Å, and each sum is of the faded ones, though the chief couplings are given whole. In the model, parallel spins lie 2.3 meV per spin above this order, with the structure held.", "In the model this order is stable against every small turn, so no spiral, canting or other order lies lower.", "The response is on a k-mesh of 125 points, with a smearing of 0.05 eV. The DFT code warned that this smearing is too wide for a gap on that mesh, so the couplings may be far from those at 0 K."]}, "run_times": {"this_property": ["r²SCAN+U single point (16 atoms, 36 k-points, spin-polarised, light settings): 46 s on 4 vCPUs (Intel Xeon).", "r²SCAN+U single point with exchange couplings (16 atoms, 5×5×5 k-mesh, spin-polarised): 11 min on 16 vCPUs (Intel Xeon).", "UppASD, classical Heisenberg Monte Carlo temperature scan with the model's ground state and spin waves (2 spins and 58 couplings per cell, supercells of some thousands of spins): 91 s on 2 vCPUs (AMD EPYC).", "Together these used 3.0 vCPU-hours."]}}